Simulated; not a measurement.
{"subject": "A step of wet etching: the Si–O bond of Si(OH)F₂–OH, attacked in water by F⁻, with 3 further water molecules", "context": "The molecule can be a dissolved product of etching. The etchant is met in ammonium fluoride and buffered HF. Clusters and etchants are crossed systematically, so this needn't be a workable etch, and one step's rate isn't a film's etch rate.", "cluster_smiles": "O[Si:1](F)(F)[OH:2]", "etchant_smiles": "[F-:3]", "numbered_atoms": "1 is the centre, 2 leaves it, and 3 or an atom like it attacks. Protons on N, O, S and halogens are free to move, so the names are of the starting forms.", "total_charge": -1, "method": {"search": "A learned potential (OrbMol-v2), with a correction for the solvent that we fitted to DFT, searched at random for the complexes, intermediates and saddles, with protons passing directly or by way of the other molecules. It kept only paths on which the named etchant breaks the named bond, though a water may bind the centre too, and which leave the cluster's other bonds whole. So an attack by another of the molecules, on another bond or on a capping group may be faster. Most of that search ran on a quicker network that we taught to copy the potential, which then refined the lowest. All structures are closed shells, so no path by way of radicals, or of the solid's own electrons and holes, was searched.", "structures_and_vibrations": "B3LYP-D4 in PySCF, in a C-PCM continuum of water with SMD's radii (but at least 2 Å for metals), then converged the lowest candidates, followed each saddle downhill to both its ends by relaxations in short steps, and gave the vibrations, by differences of its forces. Its basis is def2-SVP on H to F, and def2-TZVP on heavier atoms without the main groups' f functions, with diffuse functions on N, chalcogens and halogens. Every structure, vibration and energy here is from DFT or beyond. ", "energies": "Final energies are single points by PySCF, in the def2-TZVPD basis with density fitting, in SMD's continuum of water at 25 °C, with SMD18's radii for Br and I and at least 2 Å for each metal. Elements past Kr have def2's scalar-relativistic core potentials, and there is no other relativity, no spin–orbit coupling and no counterpoise correction. The second continuum is C-PCM, with 1.2 times the van der Waals radii (1.32 Å for H, and at least 2.4 Å for metals) and no surface tensions. The values in a vacuum are on the same structures. There most ions with two or more negative charges don't bind their last electrons, which only the basis holds in. CCSD(T) is a composite estimate of its basis limit in a vacuum, with ωB97M-V's solvation energy added: Hartree–Fock in quadruple zeta, MP2's correlation extrapolated from triple and quadruple zeta (both by PySCF), and Psi4's DLPNO-CCSD(T) less its local MP2 in triple zeta, with its normal cut-offs, but for a tight one on pairs and looser ones on triples. The bases are jun-cc-pV(n+d)Z for H, B to F and Al to Cl, cc-pwCVnZ for the d block, and aug-cc-pwCVnZ less its highest diffuse shell for the heavier p block, with core potentials from Cu on. The d block's outer cores and the heavier p block's d shells are correlated, and other cores are frozen. On 14 small reactions of ours, the local approximation was 0.014 eV (0.6% of their mean size) from canonical CCSD(T) on average, and at most 0.04 eV (3%), and bound every complex a little too weakly.", "charges_and_bond_orders": "Charges, Wiberg's bond orders (both in intrinsic atomic orbitals) and frontier levels are ωB97M-V's in SMD. Atoms are numbered by their lines in that point's own structure, and angles are in degrees.", "free_energies": "A free energy adds to each method's energy the zero-point and thermal terms of a rigid rotor and harmonic oscillator, with Grimme's free-rotor entropy for soft modes, at 1 mol/L. Each state is the lowest arrangement that was found for it, with no symmetry number or entropy of conformers, so values are for one bond. Changes of conformer and of hydrogen bonds, the moves of protons away from an intermediate's centre or within the reactants' and products' complexes, and a metal's uptake of water are all taken to be fast.", "barriers_and_rates": "The barrier is the largest rise in free energy along the path, from the separate reactants, their complex, or any intermediate that is reached before that rise's top. B3LYP-D4, with estimated thermal terms, judges which minima off the path are so reached. But where such a minimum seemed deep enough to raise the barrier, and its way in lay within about 30 kJ/mol of that top, ωB97M-V at 25 °C settles it for all methods. Every method's barrier is along the path that is lowest by ωB97M-V, which needn't be its own lowest. Rates are Eyring's, with no tunnelling or recrossing. The continuum is that of pure water at 25 °C at every temperature, which is a rough stand-in for a hot or concentrated bath, and its own entropy is counted in the energy. Bringing molecules together costs a gas's entropy here, so a barrier from the separate reactants probably grows too fast with temperature, by roughly 15 kJ/mol in 100 K, and these rates give no reliable activation energy."}, "known_errors": "These calculations missed their check against measurements, in every method. On 31 measured rates of molecules in water, ωB97M-V's barriers are 13 kJ/mol (17%) off on average, which is over a hundredfold in rate. It orders 49 of 53 clearly different pairs of molecules' rates rightly, but its differences are about as far off as the measured ones are large. Against 19 etch rates of Si, Ge and their compounds, each taken as one site's barrier, it's 27 kJ/mol (30%) off, and orders only 16 of 21 clear pairs rightly, so it doesn't predict selectivities. Its 22 activation energies are 30 kJ/mol (51%) too low on average. No molecule tested an oxidation, fluoride's attack on Si, or any bond of Si or Ge but Si–O, and nothing tested HfO₂, ZrO₂, a low-k film or any III–V compound but AlN. For Si–O bonds, ωB97M-V's barriers are 13 kJ/mol (19%) too high on average for four methylsiloxanes with H₃O⁺ and OH⁻, but 30 (30%) too low against six etch rates of silica. In our own tests, three new searches in place of the one, with an earlier and less thorough way of following them up, moved 102 barriers by 4 kJ/mol (6%) on average, 13 of them by over 10, and by at most 26. Converging and vibrating the structures again in a triple-zeta basis on every atom moved 21 smaller cases' barriers by 1.2 kJ/mol (1.4%) on average, and by at most 4. The forces leave out the grid's response. Adding it, on a finer grid, moved 34 structures' free energies by 0.3 kJ/mol on average (0.4% of a typical barrier), and by at most 3.", "separate_reactants": {"about": "The zero of every level is the cluster alone at 1 mol/L, and the etchant together with its waters at 1 mol/L, each in the continuum.", "cluster": {"centre": "Si2", "centre's_charge": 2.09, "centre's_neighbours": [{"atoms": "Si2–O3", "group": "OH, which leaves", "length_ang": 1.606, "bond_order": 0.8, "charge": -0.91, "hydrogen_bonds_accepted": 0}, {"atoms": "Si2–O1", "group": "OH", "length_ang": 1.606, "bond_order": 0.8, "charge": -0.91, "hydrogen_bonds_accepted": 0, "angle_from_the_leaving_atom": 106}, {"atoms": "Si2–F4", "group": "F", "length_ang": 1.599, "bond_order": 0.64, "charge": -0.58, "hydrogen_bonds_accepted": 0, "angle_from_the_leaving_atom": 112}, {"atoms": "Si2–F5", "group": "F", "length_ang": 1.599, "bond_order": 0.64, "charge": -0.58, "hydrogen_bonds_accepted": 0, "angle_from_the_leaving_atom": 112}], "highest_filled_eV": -12.436, "lowest_empty_eV": 0.574}, "etchant_with_its_waters": {"molecules": "F⁻ + 3 H₂O", "highest_filled_eV": -11.043, "imaginary_modes_counted_as_real_per_cm": ["44i"]}}, "mechanism": "associative: the centre takes a new group, and the bond breaks afterwards", "lowest_path_found": [{"point": "the reactants' complex", "molecules": "SiH₂O₂F₂ + F⁻ + 3 H₂O", "free_energy_at_25_C_kJ_per_mol": {"ωB97M-V": 5.4, "PBE0-D3(BJ)": -1.6, "r²SCAN-D4": -6.5, "LC-ωPBE-D3(BJ)": 8.7, "CCSD(T)": 8.7, "ωB97M-V in C-PCM": -3.5}, "energy_without_thermal_terms_by_ωB97M-V_kJ_per_mol": -67.4, "centre": "Si2", "centre's_charge": 2.04, "centre's_neighbours": [{"atoms": "Si2–O5", "group": "OH, which leaves", "length_ang": 1.596, "bond_order": 0.84, "charge": -0.97, "hydrogen_bonds_accepted": 0}, {"atoms": "Si2–O1", "group": "OH", "length_ang": 1.604, "bond_order": 0.82, "charge": -0.95, "hydrogen_bonds_accepted": 0, "angle_from_the_leaving_atom": 119}, {"atoms": "Si2–F3", "group": "F", "length_ang": 1.605, "bond_order": 0.62, "charge": -0.59, "hydrogen_bonds_accepted": 0, "angle_from_the_leaving_atom": 108}, {"atoms": "Si2–F4", "group": "F", "length_ang": 1.613, "bond_order": 0.61, "charge": -0.59, "hydrogen_bonds_accepted": 0, "angle_from_the_leaving_atom": 110}], "imaginary_modes_counted_as_real_per_cm": ["22i"]}, {"point": "saddle 1", "what": "Between the two ends of its descents, Si2–F6 forms.", "unstable_mode_per_cm": "118i", "that_mode_mostly_changes": ["Si2–F6"], "free_energy_at_25_C_kJ_per_mol": {"ωB97M-V": 15.5, "PBE0-D3(BJ)": 20.0, "r²SCAN-D4": 9.9, "LC-ωPBE-D3(BJ)": 24.0, "CCSD(T)": 20.1, "ωB97M-V in C-PCM": 12.1}, "energy_without_thermal_terms_by_ωB97M-V_kJ_per_mol": -54.4, "centre": "Si2", "centre's_charge": 2.01, "centre's_neighbours": [{"atoms": "Si2–O5", "group": "OH, which leaves", "length_ang": 1.621, "bond_order": 0.79, "charge": -0.93, "hydrogen_bonds_accepted": 0}, {"atoms": "Si2–O1", "group": "OH", "length_ang": 1.621, "bond_order": 0.79, "charge": -0.93, "hydrogen_bonds_accepted": 0, "angle_from_the_leaving_atom": 123}, {"atoms": "Si2–F3", "group": "F", "length_ang": 1.635, "bond_order": 0.57, "charge": -0.62, "hydrogen_bonds_accepted": 0, "angle_from_the_leaving_atom": 98}, {"atoms": "Si2–F4", "group": "F", "length_ang": 1.613, "bond_order": 0.61, "charge": -0.59, "hydrogen_bonds_accepted": 0, "angle_from_the_leaving_atom": 116}, {"atoms": "Si2–F6", "group": "F", "length_ang": 2.321, "bond_order": 0.18, "charge": -0.64, "hydrogen_bonds_accepted": 3, "angle_from_the_leaving_atom": 84}]}, {"point": "intermediate 1", "what": "an adduct", "molecules": "SiH₂O₂F₃⁻ + 3 H₂O", "free_energy_at_25_C_kJ_per_mol": {"ωB97M-V": -13.6, "PBE0-D3(BJ)": -9.1, "r²SCAN-D4": -15.0, "LC-ωPBE-D3(BJ)": -5.5, "CCSD(T)": -13.5, "ωB97M-V in C-PCM": -19.1}, "energy_without_thermal_terms_by_ωB97M-V_kJ_per_mol": -93.7, "centre": "Si2", "centre's_charge": 2.0, "centre's_neighbours": [{"atoms": "Si2–O5", "group": "OH, which leaves", "length_ang": 1.675, "bond_order": 0.69, "charge": -0.89, "hydrogen_bonds_accepted": 1}, {"atoms": "Si2–O1", "group": "OH", "length_ang": 1.672, "bond_order": 0.69, "charge": -0.89, "hydrogen_bonds_accepted": 1, "angle_from_the_leaving_atom": 123}, {"atoms": "Si2–F3", "group": "F", "length_ang": 1.714, "bond_order": 0.5, "charge": -0.66, "hydrogen_bonds_accepted": 0, "angle_from_the_leaving_atom": 91}, {"atoms": "Si2–F4", "group": "F", "length_ang": 1.642, "bond_order": 0.59, "charge": -0.61, "hydrogen_bonds_accepted": 0, "angle_from_the_leaving_atom": 118}, {"atoms": "Si2–F6", "group": "F", "length_ang": 1.704, "bond_order": 0.49, "charge": -0.63, "hydrogen_bonds_accepted": 1, "angle_from_the_leaving_atom": 89}]}, {"point": "saddle 2", "what": "Between the two ends of its descents, H13 moves from O7 to O9 and H17 moves from O9 to O5.", "unstable_mode_per_cm": "922i", "that_mode_mostly_changes": ["O7–H13", "O9–H13"], "free_energy_at_25_C_kJ_per_mol": {"ωB97M-V": 63.8, "PBE0-D3(BJ)": 57.0, "r²SCAN-D4": 42.6, "LC-ωPBE-D3(BJ)": 66.8, "CCSD(T)": 70.5, "ωB97M-V in C-PCM": 53.8}, "energy_without_thermal_terms_by_ωB97M-V_kJ_per_mol": -5.3, "note": "By ωB97M-V, with the thermal terms, it lies under a neighbouring minimum, and so is no barrier from that side.", "centre": "Si2", "centre's_charge": 2.02, "centre's_neighbours": [{"atoms": "Si2–O5", "group": "OH₂, which leaves", "length_ang": 1.854, "bond_order": 0.45, "charge": -0.76, "hydrogen_bonds_accepted": 0}, {"atoms": "Si2–O1", "group": "OH", "length_ang": 1.634, "bond_order": 0.78, "charge": -0.96, "hydrogen_bonds_accepted": 0, "angle_from_the_leaving_atom": 95}, {"atoms": "Si2–F3", "group": "F", "length_ang": 1.637, "bond_order": 0.58, "charge": -0.61, "hydrogen_bonds_accepted": 0, "angle_from_the_leaving_atom": 85}, {"atoms": "Si2–F4", "group": "F", "length_ang": 1.638, "bond_order": 0.58, "charge": -0.61, "hydrogen_bonds_accepted": 0, "angle_from_the_leaving_atom": 86}, {"atoms": "Si2–F6", "group": "F", "length_ang": 1.678, "bond_order": 0.54, "charge": -0.64, "hydrogen_bonds_accepted": 0, "angle_from_the_leaving_atom": 172}], "other_changing_bonds": [{"atoms": "O5–H17", "length_ang": 1.079, "bond_order": 0.57}, {"atoms": "O7–H13", "length_ang": 1.252, "bond_order": 0.4}, {"atoms": "O9–H13", "length_ang": 1.178, "bond_order": 0.46}, {"atoms": "O9–H17", "length_ang": 1.412, "bond_order": 0.27}]}, {"point": "intermediate 2", "what": "an adduct", "molecules": "SiH₃O₂F₃ + OH⁻ + 2 H₂O", "free_energy_at_25_C_kJ_per_mol": {"ωB97M-V": 67.7, "PBE0-D3(BJ)": 63.7, "r²SCAN-D4": 51.6, "LC-ωPBE-D3(BJ)": 73.2, "CCSD(T)": 72.6, "ωB97M-V in C-PCM": 57.8}, "energy_without_thermal_terms_by_ωB97M-V_kJ_per_mol": -11.7, "centre": "Si2", "centre's_charge": 2.02, "centre's_neighbours": [{"atoms": "Si2–O5", "group": "OH₂, which leaves", "length_ang": 1.904, "bond_order": 0.4, "charge": -0.73, "hydrogen_bonds_accepted": 0}, {"atoms": "Si2–O1", "group": "OH", "length_ang": 1.62, "bond_order": 0.81, "charge": -0.97, "hydrogen_bonds_accepted": 0, "angle_from_the_leaving_atom": 94}, {"atoms": "Si2–F3", "group": "F", "length_ang": 1.634, "bond_order": 0.59, "charge": -0.61, "hydrogen_bonds_accepted": 0, "angle_from_the_leaving_atom": 84}, {"atoms": "Si2–F4", "group": "F", "length_ang": 1.634, "bond_order": 0.59, "charge": -0.61, "hydrogen_bonds_accepted": 0, "angle_from_the_leaving_atom": 84}, {"atoms": "Si2–F6", "group": "F", "length_ang": 1.673, "bond_order": 0.54, "charge": -0.64, "hydrogen_bonds_accepted": 0, "angle_from_the_leaving_atom": 171}]}, {"point": "saddle 3", "what": "Between the two ends of its descents, Si2–O5 breaks and H10 moves from O1 to O7.", "unstable_mode_per_cm": "677i", "that_mode_mostly_changes": ["O7–H10", "O1–H10"], "free_energy_at_25_C_kJ_per_mol": {"ωB97M-V": 64.4, "PBE0-D3(BJ)": 61.2, "r²SCAN-D4": 48.3, "LC-ωPBE-D3(BJ)": 70.8, "CCSD(T)": 70.5, "ωB97M-V in C-PCM": 55.6}, "energy_without_thermal_terms_by_ωB97M-V_kJ_per_mol": -7.2, "note": "By ωB97M-V, with the thermal terms, it lies under a neighbouring minimum, and so is no barrier from that side.", "centre": "Si2", "centre's_charge": 2.0, "centre's_neighbours": [{"atoms": "Si2–O5", "group": "OH₂, which leaves", "length_ang": 1.977, "bond_order": 0.36, "charge": -0.73, "hydrogen_bonds_accepted": 0}, {"atoms": "Si2–O1", "group": "OH", "length_ang": 1.598, "bond_order": 0.9, "charge": -1.04, "hydrogen_bonds_accepted": 0, "angle_from_the_leaving_atom": 93}, {"atoms": "Si2–F3", "group": "F", "length_ang": 1.635, "bond_order": 0.58, "charge": -0.61, "hydrogen_bonds_accepted": 0, "angle_from_the_leaving_atom": 83}, {"atoms": "Si2–F4", "group": "F", "length_ang": 1.635, "bond_order": 0.58, "charge": -0.61, "hydrogen_bonds_accepted": 0, "angle_from_the_leaving_atom": 83}, {"atoms": "Si2–F6", "group": "F", "length_ang": 1.677, "bond_order": 0.54, "charge": -0.64, "hydrogen_bonds_accepted": 0, "angle_from_the_leaving_atom": 169}], "other_changing_bonds": [{"atoms": "O1–H10", "length_ang": 1.166, "bond_order": 0.47}, {"atoms": "O7–H10", "length_ang": 1.261, "bond_order": 0.39}]}, {"point": "the products' complex", "molecules": "SiOF₃⁻ + 4 H₂O", "free_energy_at_25_C_kJ_per_mol": {"ωB97M-V": 15.9, "PBE0-D3(BJ)": 14.9, "r²SCAN-D4": 10.0, "LC-ωPBE-D3(BJ)": 25.4, "CCSD(T)": 12.3, "ωB97M-V in C-PCM": 9.5}, "energy_without_thermal_terms_by_ωB97M-V_kJ_per_mol": -53.3, "centre": "Si2", "centre's_charge": 2.06, "centre's_neighbours": [{"atoms": "Si2–O5", "group": "OH₂, which leaves", "length_ang": 3.862, "bond_order": 0, "charge": -0.81, "hydrogen_bonds_accepted": 1}, {"atoms": "Si2–O1", "group": "O", "length_ang": 1.552, "bond_order": 1.04, "charge": -1.06, "hydrogen_bonds_accepted": 3}, {"atoms": "Si2–F3", "group": "F", "length_ang": 1.608, "bond_order": 0.62, "charge": -0.59, "hydrogen_bonds_accepted": 0}, {"atoms": "Si2–F4", "group": "F", "length_ang": 1.608, "bond_order": 0.62, "charge": -0.59, "hydrogen_bonds_accepted": 0}, {"atoms": "Si2–F6", "group": "F", "length_ang": 1.608, "bond_order": 0.62, "charge": -0.59, "hydrogen_bonds_accepted": 0}], "imaginary_modes_counted_as_real_per_cm": ["32i"]}], "barrier": {"at_25_C_kJ_per_mol": {"ωB97M-V": 81.3, "PBE0-D3(BJ)": 72.8, "r²SCAN-D4": 66.5, "LC-ωPBE-D3(BJ)": 78.7, "CCSD(T)": 86.2, "ωB97M-V in C-PCM": 76.9}, "range_over_the_methods_kJ_per_mol": 19.7, "that_range_as_percent_of_ωB97M-V's_barrier": 24, "by_ωB97M-V_it_runs": "from intermediate 1 to intermediate 2", "its_parts_by_ωB97M-V_kJ_per_mol": {"energy_in_a_vacuum": 79.7, "the_continuum": 2.3, "zero_point_energy": -5.0, "thermal_enthalpy": -3.4, "minus_T_times_entropy": 7.7}, "the_same_rise_by_the_structures'_B3LYP-D4_kJ_per_mol": 73.1}, "rates": [{"celsius": 25, "barrier_by_ωB97M-V_kJ_per_mol": 81.3, "log10_of_the_rate_per_second_with_1_mol_per_L_of_etchant": {"ωB97M-V": -1.4, "PBE0-D3(BJ)": 0.0, "r²SCAN-D4": 1.1, "LC-ωPBE-D3(BJ)": -1.0, "CCSD(T)": -2.3, "ωB97M-V in C-PCM": -0.7}, "log10_of_the_dilute_rate_constant_from_the_separate_reactants_by_ωB97M-V_L_per_mol_s": 0.9}, {"celsius": 80, "barrier_by_ωB97M-V_kJ_per_mol": 82.5, "log10_of_the_rate_per_second_with_1_mol_per_L_of_etchant": {"ωB97M-V": 0.7, "PBE0-D3(BJ)": 1.6, "r²SCAN-D4": 2.8, "LC-ωPBE-D3(BJ)": 0.2, "CCSD(T)": -0.1, "ωB97M-V in C-PCM": 1.3}}], "another_path": {"mechanism": "associative: the centre takes a new group, and the bond breaks afterwards", "points": ["the reactants' complex", "saddle 1", "intermediate 1", {"point": "saddle 4", "what": "Between the two ends of its descents, Si2–O5 breaks, H10 moves from O1 to O8, H13 moves from O7 to O5 and H15 moves from O8 to O7.", "unstable_mode_per_cm": "818i", "that_mode_mostly_changes": ["O8–H15", "O7–H15", "O5–H13", "O1–H10", "O7–H13", "O8–H10"], "free_energy_at_25_C_kJ_per_mol": {"PBE0-D3(BJ)": 67.7, "r²SCAN-D4": 54.2, "LC-ωPBE-D3(BJ)": 76.6, "CCSD(T)": 89.5, "ωB97M-V in C-PCM": 75.7}, "energy_without_thermal_terms_by_ωB97M-V_kJ_per_mol": 21.8, "centre": "Si2", "centre's_charge": 1.97, "centre's_neighbours": [{"atoms": "Si2–O5", "group": "OH, which leaves", "length_ang": 1.832, "bond_order": 0.48, "charge": -0.83, "hydrogen_bonds_accepted": 1}, {"atoms": "Si2–O1", "group": "O", "length_ang": 1.608, "bond_order": 0.87, "charge": -1.05, "hydrogen_bonds_accepted": 2, "angle_from_the_leaving_atom": 98}, {"atoms": "Si2–F3", "group": "F", "length_ang": 1.658, "bond_order": 0.56, "charge": -0.62, "hydrogen_bonds_accepted": 0, "angle_from_the_leaving_atom": 85}, {"atoms": "Si2–F4", "group": "F", "length_ang": 1.661, "bond_order": 0.56, "charge": -0.62, "hydrogen_bonds_accepted": 0, "angle_from_the_leaving_atom": 86}, {"atoms": "Si2–F6", "group": "F", "length_ang": 1.712, "bond_order": 0.51, "charge": -0.66, "hydrogen_bonds_accepted": 0, "angle_from_the_leaving_atom": 165}], "other_changing_bonds": [{"atoms": "O1–H10", "length_ang": 1.329, "bond_order": 0.32}, {"atoms": "O5–H13", "length_ang": 1.319, "bond_order": 0.33}, {"atoms": "O7–H13", "length_ang": 1.123, "bond_order": 0.51}, {"atoms": "O7–H15", "length_ang": 1.121, "bond_order": 0.52}, {"atoms": "O8–H10", "length_ang": 1.116, "bond_order": 0.53}, {"atoms": "O8–H15", "length_ang": 1.323, "bond_order": 0.33}]}, "the products' complex"], "barrier_at_25_C_kJ_per_mol": {"ωB97M-V": 91.8, "PBE0-D3(BJ)": 76.8, "r²SCAN-D4": 69.1, "LC-ωPBE-D3(BJ)": 82.1, "CCSD(T)": 103.0, "ωB97M-V in C-PCM": 94.8}}, "net_reaction": {"about": "That bond's reaction with the neutral reagent, between separate molecules in the continuum with no explicit water, each at 1 mol/L but for water, which is pure. Against eight measured equilibria, ωB97M-V's net reactions are 28 kJ/mol (109%) too favourable for the four in which HF replaces a borate's OH, and 6 (47%) off on average for the rest. Against the NBS tables (Wagman et al., J. Phys. Chem. Ref. Data 11, Suppl. 2, 1982), ωB97M-V in SMD hydrates a lone HF 14 kJ/mol (43%) too weakly, and a water 4 kJ/mol (16%) too strongly, which by itself makes the side with HF too high.", "smiles": "F + O[Si](O)(F)F >> O + O[Si](F)(F)F", "free_energy_at_25_C_kJ_per_mol": {"ωB97M-V": -19.9, "PBE0-D3(BJ)": -18.9, "r²SCAN-D4": -22.8, "LC-ωPBE-D3(BJ)": -18.0, "CCSD(T)": -22.4, "ωB97M-V in C-PCM": -17.2}, "energy_without_thermal_terms_by_ωB97M-V_kJ_per_mol": -29.2}, "starts_in_the_search": 9021, "series": ["Si–OH, with OH or F on the centre, in which what changes is the number of F groups on the centre", "Si(OH)F₂–OH with each etchant"], "structures_ang": {"the separate cluster": ["O 0.055 1.149 -0.983", "Si -0.096 0.006 0.135", "O 0.892 -1.186 -0.295", "F 0.244 0.556 1.598", "F -1.608 -0.497 0.266", "H -0.466 1.967 -0.954", "H 0.980 -1.995 0.233"], "the reactants' complex": ["O 1.454 1.026 1.289", "Si 0.225 2.028 1.043", "F 0.232 3.072 2.262", "F 0.534 2.954 -0.240", "O -1.247 1.420 0.939", "F -1.826 -0.372 -0.642", "O -0.735 -2.421 0.571", "O 1.624 -1.150 -0.127", "O 0.228 -0.061 -2.241", "H 1.540 0.166 0.756", "H -1.499 0.669 0.274", "H -0.962 -2.368 1.512", "H -1.223 -1.667 0.142", "H 1.269 -0.811 -0.986", "H 0.880 -1.706 0.210", "H 0.116 -0.592 -3.043", "H -0.610 -0.188 -1.720"], "saddle 1": ["O 1.708 0.161 -1.426", "Si 0.283 0.933 -1.476", "F 0.535 1.802 -2.838", "F 0.129 2.179 -0.463", "O -1.099 0.208 -1.913", "F -0.085 -0.160 0.538", "O 2.086 -1.553 0.698", "O -0.163 1.418 2.660", "O -2.231 -1.474 -0.048", "H 1.907 -0.487 -0.708", "H -1.567 -0.403 -1.296", "H 1.935 -2.482 0.468", "H 1.184 -1.167 0.835", "H -0.132 0.857 1.846", "H -0.010 2.319 2.338", "H -3.018 -1.094 0.371", "H -1.460 -1.057 0.415"], "intermediate 1": ["O -0.608 -1.004 -1.718", "Si 0.517 -1.552 -0.610", "F 1.662 -1.850 -1.850", "F 0.532 -3.151 -0.237", "O 1.590 -0.540 0.185", "F -0.616 -1.296 0.636", "O -2.069 1.365 -1.229", "O -1.571 1.143 1.561", "O 1.122 1.847 1.488", "H -0.288 -1.009 -2.633", "H 1.320 0.983 1.053", "H -1.972 1.424 -0.254", "H -1.583 0.541 -1.448", "H -1.371 0.211 1.347", "H -0.671 1.536 1.628", "H 1.563 1.801 2.349", "H 2.441 -0.450 -0.269"], "saddle 2": ["O 0.022 0.885 -1.510", "Si -0.312 -0.678 -1.850", "F -1.863 -1.200 -1.879", "F 0.910 -1.750 -2.048", "O -0.318 -1.219 -0.077", "F -0.360 -0.412 -3.506", "O 0.238 1.624 1.027", "O 1.884 -0.434 1.229", "O -1.687 0.219 1.407", "H 0.119 1.197 -0.560", "H 0.570 -1.100 0.366", "H 0.188 2.555 1.284", "H -0.797 0.987 1.328", "H 1.427 0.456 1.231", "H 2.670 -0.321 0.674", "H -1.698 -0.126 2.312", "H -0.993 -0.683 0.572"], "intermediate 2": ["O -0.036 0.895 -1.461", "Si -0.297 -0.652 -1.865", "F -1.814 -1.260 -1.877", "F 0.959 -1.678 -2.064", "O -0.267 -1.265 -0.063", "F -0.365 -0.365 -3.512", "O 0.314 1.621 0.963", "O 1.853 -0.418 1.230", "O -1.789 0.235 1.455", "H 0.106 1.207 -0.485", "H 0.612 -1.084 0.402", "H 0.483 2.562 1.107", "H -1.018 0.902 1.387", "H 1.385 0.489 1.188", "H 2.647 -0.331 0.681", "H -1.821 -0.043 2.382", "H -0.951 -0.814 0.530"], "saddle 3": ["O 0.089 0.932 -1.488", "Si -0.259 -0.546 -1.985", "F -1.801 -1.092 -1.997", "F 0.915 -1.664 -2.198", "O -0.277 -1.282 -0.150", "F -0.315 -0.233 -3.631", "O 0.395 1.618 0.819", "O 1.932 -0.486 1.128", "O -1.788 0.285 1.405", "H 0.238 1.278 -0.384", "H 0.593 -1.140 0.324", "H 0.596 2.563 0.869", "H -1.018 0.926 1.322", "H 1.471 0.408 1.138", "H 1.981 -0.767 2.054", "H -1.810 0.020 2.336", "H -0.944 -0.822 0.438"], "the products' complex": ["O 0.223 0.727 -0.511", "Si 0.562 2.025 -1.293", "F -0.583 2.526 -2.305", "F 1.870 1.935 -2.223", "O -1.989 -0.806 -0.663", "F 0.843 3.317 -0.379", "O -0.688 -2.254 1.384", "O 0.338 0.276 2.146", "O 1.429 -1.747 -0.614", "H 1.272 0.256 2.402", "H -1.219 -0.178 -0.646", "H -2.745 -0.284 -0.358", "H -0.305 -1.453 1.807", "H 0.343 0.511 1.181", "H -1.267 -1.869 0.690", "H 1.079 -0.826 -0.662", "H 0.837 -2.157 0.045"], "saddle 4": ["O -0.131 -0.894 -0.047", "Si 1.445 -0.578 -0.020", "F 2.070 0.242 1.278", "F 2.371 -1.043 -1.318", "O 1.381 1.071 -0.814", "F 1.930 -2.030 0.747", "O -0.328 2.617 -0.024", "O -1.909 0.775 0.106", "O -1.064 -3.189 0.856", "H -1.116 -0.003 0.000", "H 1.248 1.015 -1.772", "H -0.118 2.946 0.866", "H 0.513 1.957 -0.366", "H -2.456 0.741 -0.693", "H -1.143 1.853 0.066", "H -2.003 -3.162 0.621", "H -0.690 -2.318 0.514"]}, "run_times": ["search by a learned potential (OrbMol-v2) plus a model of solvation, 2 runs (10 to 17 atoms): 170 to 911 s each on 16 vCPUs (AMD EPYC, Intel Xeon).", "convergence of saddles, with the descents to their ends, by B3LYP-D4 in C-PCM water, in PySCF, 4 runs (17 atoms): 245 to 596 s each on 8 vCPUs (AMD EPYC).", "relaxation of the lowest candidates by B3LYP-D4 in C-PCM water, in PySCF, 4 runs (17 atoms): 99 to 404 s each on 8 vCPUs (AMD EPYC, Intel Xeon).", "vibrations by B3LYP-D4 in C-PCM water, in PySCF, 8 runs (17 atoms): 179 to 247 s each on 16 vCPUs (AMD EPYC, Intel Xeon).", "def2-TZVPD single points in PySCF, in four functionals in SMD water, and in ωB97M-V also in C-PCM and a vacuum, 14 runs (2 to 17 atoms): 11 to 426 s each on 4 vCPUs (AMD EPYC, Intel Xeon).", "search by a learned potential (OrbMol-v2) plus a model of solvation, 4 runs (2 to 7 atoms): 10 to 118 s each on 4 vCPUs (AMD EPYC).", "relaxation of the lowest candidates by B3LYP-D4 in C-PCM water, in PySCF, 5 runs (2 to 10 atoms): 12 to 149 s each on 4 vCPUs (AMD EPYC, Intel Xeon).", "vibrations by B3LYP-D4 in C-PCM water, in PySCF, 5 runs (2 to 10 atoms): 7 to 75 s each on 4 vCPUs (AMD EPYC, Intel Xeon)."]}